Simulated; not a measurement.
{"formula": "NaI", "space_group": "Fm-3m", "property": "relaxed structure and ground state", "method": {"name": "revPBE+D3", "program": "dft", "in_general": "The crystal is relaxed with density functional theory in a plane-wave PAW code, using revPBE+D3, with spin. That is revPBE, a GGA functional, with the D3(BJ) correction for dispersion forces. DFT starts from a learned potential's guess (PET-MAD or PET-OMat) where that lies near the starting structure, and from the starting structure too where the guess goes far. A few collinear magnetic orders are tried wherever a moment survives, and the relaxation keeps the starting symmetry unless such an order lowers it. All this is at 0 K, for perfectly ordered crystals, without zero-point energy, spin–orbit coupling or a Hubbard U.", "caveats": ["Spin–orbit coupling, which is left out, may narrow this gap. In our tests on 207 iodides, pooled over methods from PBE and r²SCAN to hybrids and G₀W₀, it took 0.2 eV off the gap in the median, and up to 0.5."]}, "structure": {"cell": {"a": 6.339}, "sites": [["Na", "4a", 0, 0, 0], ["I", "4b", 0.5, 0.5, 0.5]], "relaxed_in": "revPBE+D3", "starting_structure": "a measured one from the Crystallography Open Database", "before_relaxation": {"space_group": "Fm-3m", "cell": {"a": 6.473}, "sites": [["Na", "4a", 0, 0, 0], ["I", "4b", 0.5, 0.5, 0.5]]}}, "values": {"volume_Å3_per_atom": 31.85, "density_g_per_cm3": 3.91, "formation_energy_eV_per_atom": -1.345, "band_gap_eV": 4.03, "least_direct_gap_eV": 4.03, "magnetic_order": "none"}, "measured": ["Measured at an unlisted temperature: a = 6.473 Å (Wyckoff, Crystal Structures, volume 1, 1963; COD 9008681). The relaxed volume is 6.1% smaller."], "notes_on_the_results": {"notes": ["Relaxed NaI: space group Fm-3m, 2 atoms in the primitive cell, 31.85 Å³ per atom, 3.91 g/cm³", "Neighbours: Na has 6 I at 3.17 Å [NaI₆ octahedron]. I has 6 Na at 3.17 Å.", "Formation energy: −1.345 eV per atom, from bcc Na (space group Im-3m) and solid I₂ (space group Cmce).", "Magnetism: no moments survive from a start with parallel spins.", "Band gap (revPBE+D3): 4.03 eV, direct, at Γ. Spin–orbit coupling, which is left out, may narrow this gap. In our tests on 207 iodides, pooled over methods from PBE and r²SCAN to hybrids and G₀W₀, it took 0.2 eV off the gap in the median, and up to 0.5."]}, "run_times": {"this_calculation": ["revPBE+D3 single point, 2 runs (2 atoms): 1 s (9×9×9 k-mesh) and 3 s (5×5×5 k-mesh, spin-polarised) on 4 vCPUs (Intel Xeon).", "revPBE+D3 relaxation (2 atoms, 5×5×5 k-mesh, 4 steps): 6 s on 4 vCPUs (Intel Xeon).", "revPBE+D3 single point with band energies, 2 runs (2 atoms, 5×5×5 k-mesh): 1 s (bands at 47 k-points) and 1 s (bands at 2 k-points) on 4 vCPUs (Intel Xeon).", "s-dftd3, D3 dispersion energies at several volumes (2 atoms): 1 s on 4 vCPUs (AMD EPYC).", "Together these used 52 vCPU-seconds."]}}